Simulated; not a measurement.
{"formula": "C10H14F6N2O4V2", "space_group": "P-1", "property": "electric field gradients and quadrupole couplings", "method": {"name": "r²SCAN+rVV10", "program": "dft", "known_error": "In our tests on 74 crystals, none a known magnet or with a U, 83 quadrupole couplings lay typically 10% from the measured ones, but small ones can be far off, and in four salts with nearly degenerate d orbitals Fe's Mössbauer splittings were mostly 1.6 to 3 times too large."}, "notes": ["The gradients are for atoms at rest. Vzz is the tensor's principal value of largest size. A coupling is the size of eQVzz/h, for the isotope's tabulated quadrupole moment Q (Stone, IAEA, INDC(NDS)-0833, 2021). A site's number counts its element's sites in the structure's order.", "The gradients are those of the magnetic state, whose order, uneven filling of the orbitals or slight distortion can give a site a gradient or an asymmetry that the structure's symmetry forbids. Where it makes a site's atoms differ, the largest is given. An NQR line leaves out the hyperfine field of that order, which would split it.", "Our tests had no ²H, and no ¹⁴N in a molecule. Where water or a CH₃, NH₃ or NH₄ group turns, a measured coupling is an average, and can be far smaller.", "The remaining notes are on the crystal's structure and ground state.", "Without a U, the gap in r²SCAN+rVV10 of a compound with moments on an open d shell can be several times too narrow.", "r²SCAN+rVV10 can choose the wrong magnetic order, or give one to a crystal that really has none."], "caution": "Some of these results are doubtful; see the notes after them.", "values": {"sites": {"N": {"Vzz_1e21_V_per_m2": 1.99, "asymmetry": 0.77, "isotope": "14N", "quadrupole_coupling_size_MHz": 0.984, "highest_NQR_line_MHz": 0.929}, "H1": {"Vzz_1e21_V_per_m2": 2.28, "asymmetry": 0.17, "isotope": "2H", "quadrupole_coupling_size_MHz": 0.158, "highest_NQR_line_MHz": 0.125}, "H2": {"Vzz_1e21_V_per_m2": 3.17, "asymmetry": 0.12, "isotope": "2H", "quadrupole_coupling_size_MHz": 0.219, "highest_NQR_line_MHz": 0.171}, "H3": {"Vzz_1e21_V_per_m2": 2.67, "asymmetry": 0.08, "isotope": "2H", "quadrupole_coupling_size_MHz": 0.184, "highest_NQR_line_MHz": 0.142}, "H4": {"Vzz_1e21_V_per_m2": 3.17, "asymmetry": 0.11, "isotope": "2H", "quadrupole_coupling_size_MHz": 0.219, "highest_NQR_line_MHz": 0.17}, "H5": {"Vzz_1e21_V_per_m2": 2.67, "asymmetry": 0.08, "isotope": "2H", "quadrupole_coupling_size_MHz": 0.184, "highest_NQR_line_MHz": 0.142}, "H6": {"Vzz_1e21_V_per_m2": 2.66, "asymmetry": 0.09, "isotope": "2H", "quadrupole_coupling_size_MHz": 0.184, "highest_NQR_line_MHz": 0.142}, "H7": {"Vzz_1e21_V_per_m2": 2.75, "asymmetry": 0.08, "isotope": "2H", "quadrupole_coupling_size_MHz": 0.19, "highest_NQR_line_MHz": 0.146}, "V": {"Vzz_1e21_V_per_m2": 3.92, "asymmetry": 0.37, "Vzz_axis": "towards a neighbouring O", "isotope": "51V", "quadrupole_coupling_size_MHz": 4.93, "highest_NQR_line_MHz": 1.04}, "C1": {"Vzz_1e21_V_per_m2": 3.72, "asymmetry": 0.3}, "C2": {"Vzz_1e21_V_per_m2": -3.74, "asymmetry": 0.8}, "C3": {"Vzz_1e21_V_per_m2": 3.33, "asymmetry": 0.26}, "C4": {"Vzz_1e21_V_per_m2": 3.15, "asymmetry": 0.27}, "C5": {"Vzz_1e21_V_per_m2": -3.13, "asymmetry": 0.78}, "O1": {"Vzz_1e21_V_per_m2": -13.2, "asymmetry": 0.65, "isotope": "17O", "quadrupole_coupling_size_MHz": 8.19, "highest_NQR_line_MHz": 2.29}, "O2": {"Vzz_1e21_V_per_m2": -2.48, "asymmetry": 0.35, "isotope": "17O", "quadrupole_coupling_size_MHz": 1.54, "highest_NQR_line_MHz": 0.45}, "F1": {"Vzz_1e21_V_per_m2": 6.3, "asymmetry": 0.81}, "F2": {"Vzz_1e21_V_per_m2": 8.59, "asymmetry": 0.21}, "F3": {"Vzz_1e21_V_per_m2": 6.6, "asymmetry": 0.66}}}, "structure": {"cell": {"a": 5.456, "b": 7.158, "c": 9.331, "alpha": 101.96, "beta": 98.72, "gamma": 95.44}, "sites": [["N", "2i", 0.0148, 0.1631, 0.221], ["H", "2i", 0.0255, 0.0613, 0.2866], ["H", "2i", 0.1077, 0.2355, 0.5758], ["H", "2i", 0.2704, 0.7223, 0.6851], ["H", "2i", 0.2505, 0.3993, 0.5061], ["H", "2i", 0.2968, 0.477, 0.8387], ["H", "2i", 0.3076, 0.2889, 0.9613], ["H", "2i", 0.3047, 0.0562, 0.1271], ["V", "2i", 0.4152, 0.794, 0.3723], ["C", "2i", 0.0034, 0.4281, 0.0464], ["C", "2i", 0.1511, 0.711, 0.7663], ["C", "2i", 0.1609, 0.577, 0.853], ["C", "2i", 0.1751, 0.2939, 0.0371], ["C", "2i", 0.1773, 0.1636, 0.1267], ["O", "2i", 0.2563, 0.2749, 0.5354], ["O", "2i", 0.4359, 0.719, 0.2006], ["F", "2i", 0.0861, 0.8742, 0.345], ["F", "2i", 0.2598, 0.5844, 0.4348], ["F", "2i", 0.4246, 0.9441, 0.6025]], "relaxed_in": "r²SCAN+rVV10", "starting_structure": "a measured one from the Crystallography Open Database"}, "ground_state": {"method": "r²SCAN+rVV10", "program": "dft", "energy_above_hull_meV_per_atom": 145, "magnetic_order": "ferromagnetic", "kind_of_order_is_decided_in_this_method": false}, "notes_on_the_results": {"notes": ["By Löwdin's projections, V's d orbitals hold 3.18 electrons, and dxy + dx²−y² − (dxz + dyz)/2 − dz² is +0.27, with z along the axis of Vzz. These counts move charge from anions to cations, so they compare only between sites with like neighbours, and to about 0.03 electron. A positive imbalance makes Vzz more positive, but uneven p orbitals, which aren't counted, often outweigh it.", "Where the asymmetry is near 1, Vzz's sign and axis say little.", "The remaining notes are on the crystal's structure and ground state.", "The magnetic order is undecided, since the lowest states are too close to rank with confidence."]}, "run_times": {"this_property": ["r²SCAN+rVV10 single point with electric field gradients (38 atoms, 140 k-points, spin-polarised): 90 s on 16 vCPUs (Intel Xeon).", "r²SCAN+rVV10 single point (38 atoms, 140 k-points, spin-polarised): 83 s on 16 vCPUs (AMD EPYC).", "Together these used 46 vCPU-minutes."]}}